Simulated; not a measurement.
{"formula": "Na2ThGeSe4", "space_group": "P2/m", "property": "orbital make-up of the electronic states", "method": {"name": "r²SCAN+rVV10, with Löwdin's projections of the states", "program": "our DFT code", "known_error": "In our tests on 61 crystals, our DFT code and VASP agreed within 0.05 eV on a centre and 1 point on a share nine times in ten, but another choice of orbitals often changes a share by 10 to 60% of itself, and typically moves a centre by 0.1 eV, or by 0.3 for an early metal's d and 0.7 for a metal's p."}, "notes": ["Our DFT code projects the states on free atoms' orbitals, made orthogonal by Löwdin's method, and our own script averages over energy, so counts and shares are approximate.", "A shell's centre is the mean energy of the middle 80% of its filled states, over all its element's atoms, and its marks are the means around their 10% and 90% points. Its count includes its share of the bonds, so a formally empty shell has one too.", "Energies are from the valence-band top, and states are counted down to −12 eV, or −17 for Th 6d, Ge 4s, Ge 4p and Se 4p. A shell may have gaps between its marks, so its centre is a mean and needn't be a level. Weight in a distant band can pull a mark far out, and the centre too.", "The shares of the highest filled and the lowest empty state are means over any states that are degenerate with them. Those within 0.3 eV can differ, since a flatter band nearby can outweigh that state.", "In reality the 5f states of Th are much changed by spin–orbit coupling and by correlation, which are left out, so their figures are only a rough guide.", "The rest of the states lies in shells that aren't named, such as most elements' outer s, or in no orbital, as between the atoms. Most metals' empty p shells aren't projected on, so their neighbours' counts and shares take in part of that weight.", "The d shell of Th is wide enough to take in part of the neighbours' states, so its weight in the filled states can be too high.", "The f shell of Th is empty in the free atom, so its count is mixed in from other states, and its weight in the filled states depends much on the projection.", "r²SCAN puts the empty f levels of Th too low, so their share of the lowest empty states can be too high.", "These states are calculated without spin–orbit coupling, which would split Se 4p, Th 5f and Th 6d.", "The remaining notes are on the crystal's structure and ground state.", "The gap in r²SCAN+rVV10 is typically 20 to 30% too narrow, by our tests."], "structure": {"cell": {"a": 7.205, "b": 4.203, "c": 7.196, "beta": 109.15}, "sites": [["Na", "1a", 0, 0, 0], ["Na", "1e", 0.5, 0.5, 0], ["Th", "1f", 0, 0.5, 0.5], ["Ge", "1g", 0.5, 0, 0.5], ["Se", "2m", 0.2498, 0, 0.7358], ["Se", "2n", 0.2587, 0.5, 0.2704]], "relaxed_in": "r²SCAN+rVV10", "starting_structure": "a calculated one from the Alexandria database"}, "values": {"filled_shells": {"Th 6d": {"electrons_per_atom": 2.3, "centre_eV": null, "lower_mark_eV": null, "upper_mark_eV": -1.2}, "Th 5f": {"electrons_per_atom": 0.6, "centre_eV": -1.6, "lower_mark_eV": -3.2, "upper_mark_eV": -0.7}, "Ge 4s": {"electrons_per_atom": 1.9, "centre_eV": -6.29, "lower_mark_eV": -9.4, "upper_mark_eV": -0.4}, "Ge 4p": {"electrons_per_atom": 1.8, "centre_eV": null, "lower_mark_eV": null, "upper_mark_eV": -1.9}, "Se 4p": {"electrons_per_atom": 4.7, "centre_eV": -2.19, "lower_mark_eV": -3.7, "upper_mark_eV": -0.9}}, "shares_within_0.3_eV_of_the_valence_band_top_percent": {"Se 4p": 65, "Ge 4s": 21, "Th 6d": 7, "Th 5f": 4, "Ge 4p": 1, "the rest": 2}, "shares_within_0.3_eV_of_the_conduction_band_bottom_percent": {"Th 6d": 73, "Se 4p": 10, "Th 5f": 7, "Ge 4p": 1, "the rest": 10}, "shares_of_the_highest_filled_state_percent": {"Se 4p": 66, "Ge 4s": 23, "Th 5f": 7, "the rest": 3}, "shares_of_the_lowest_empty_state_percent": {"Th 6d": 79, "Se 4p": 9, "the rest": 12}}, "ground_state": {"method": "r²SCAN+rVV10", "program": "our DFT code", "energy_above_hull_meV_per_atom": 56, "magnetic_order": "none"}, "notes_on_the_results": {"notes": ["Part of Th 6d lies far down, among the s bands, which pull its lower mark down to −12.2 eV, and can pull its centre too, which comes out at −3.69 eV, so neither is given as a value.", "Part of Ge 4p lies far down, among the s bands, which pull its lower mark down to −10.8 eV, and can pull its centre too, which comes out at −3.74 eV, so neither is given as a value."]}, "run_times": {"this_property": ["Our DFT code, r²SCAN+rVV10 single point with density of states (8 atoms, 96 k-points, 832-point k-mesh for the density of states): 22 s on 16 vCPUs (Intel Xeon)."]}}